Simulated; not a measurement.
{"formula": "Y3RhPt2In3", "space_group": "P-62m", "property": "optical response and colour of a metal", "method": {"name": "r²SCAN", "program": "dft", "known_error": "In our tests on 21 metals, its reflectance near 633 nm missed the measured one by 4 percentage points in the median, but by 19 to 28 in copper, TiN and AuAl₂, and in an earlier test by 38 in VN."}, "notes": ["The spectrum is that of independent particles, without local fields or spin–orbit coupling. The free electrons' damping isn't calculated, but taken as 0.1 eV. The transitions between bands are smeared by 0.1 eV, and their lifetimes, which would smooth peaks and dips, are left out.", "A reflectance is a flat surface's at normal incidence, and the colour is that of its mirror reflection in daylight. They and ε are means over polarisations. The film is free-standing and has that mean ε, and the sunlight is AM1.5G. The sphere is far smaller than the wavelength, and a value for a range is a mean over photon energy. The dip is the lowest clear local minimum from 390 to 750 nm, and its place is only rough.", "The lowest plasmon is taken as the first energy at which ε₁ rises through zero with an ε₂ under 2, or under 5 if that zero is sharp. The strongest peak of energy loss can lie far higher. Over 8 eV ε₁ often grazes zero, so the plasmon can be many eV wide, and another zero could have counted. Its energy hasn't been tested against measurement."], "structure": {"cell": {"a": 7.611, "c": 3.856}, "sites": [["Y", "3f", 0.4072, 0, 0], ["Rh", "1a", 0, 0, 0], ["Pt", "2d", "1/3", "2/3", 0.5], ["In", "3g", 0.7459, 0, 0.5]], "relaxed_in": "r²SCAN", "starting_structure": "a calculated one from the Open Quantum Materials Database"}, "values": {"unscreened_plasma_energy_of_free_electrons_eV": 3.91, "least_unscreened_plasma_energy_over_polarisations_eV": 3.6, "polarisation_of_plasmon_and_onset": "along c", "lowest_plasmon_eV": 12.89, "interband_onset_eV": null, "reflectance_percent": {"450 nm": 50, "550 nm": 42, "633 nm": 47, "650 nm": 47}, "permittivity_at_633_nm": {"ε1": 2.6, "ε2": 16}, "dip_in_reflectance": {"wavelength_nm": 550, "reflectance_percent": 42}, "interband_ε2": {"0.5 eV": 53, "0.75 eV": 37, "1 eV": 27, "1.25 eV": 22, "1.5 eV": 14, "2 eV": 15, "3 eV": 11, "5 eV": 8.6}, "colour_CIELAB": {"L*": 73, "a*": 2, "b*": -6, "C*": 6}, "sunlight_absorbed_by_an_opaque_piece_percent": 45, "daylight_through_a_10_nm_film_percent": 30, "width_of_hyperbolic_range_eV": 0.0, "absorption_of_a_small_sphere_in_water_um2_per_um3": {"400 to 700 nm": 16, "700 to 1350 nm": 8.0}, "mean_interband_ε2_from_800_to_2500_nm": 29}, "ground_state": {"method": "r²SCAN", "program": "dft", "energy_above_hull_meV_per_atom": 0, "magnetic_order": "none"}, "notes_on_the_results": {"notes": ["The free electrons' plasma energy is 3.91 eV (3.6 across c and 4.5 along c). The plasmon is given for light polarised along c, where the crystal conducts best. That polarisation's ε₁ first rises through zero at 1.52 eV, but with an ε₂ of 9.0 that is too damped to count as a plasmon. The lowest zero that is sharp, or has little loss, is the plasmon at 12.89 eV.", "Up to 8 eV, the mean ε₂ of the transitions between bands has a local peak of 21 at 2.5 eV. For light polarised along c, the ε₂ of the transitions between bands is already over 1 at 0.3 eV, the lowest energy that is looked at, so no onset is given. A clear window, in which it stays under 1 just above the plasmon, is looked for only where the plasmon lies under 5 eV.", "Between 0.5 and 5 eV, a small sphere of it in water absorbs with its most prominent peak at 2.16 eV, where its cross-section for each volume is 14 μm² per μm³ and ε is 3.3 + 12i for the polarisation that absorbs most. By 5 eV that cross-section has risen further, to 63. The sphere's plasmon needs ε₁ near −3.5 and a small ε₂.", "From 3.34 eV to 3.59 eV, ε₁ is negative for one polarisation and positive for another, and that is the widest of several such stretches. But to count as hyperbolic it has to be larger in size than ε₂ in both, and no such range is 0.05 eV wide. Within that stretch it comes nearest at 3.44 eV, where ε is −0.95 + 12i across c and 1.1 + 12i along c."]}, "run_times": {"this_property": ["r²SCAN single point with independent-particle optics (9 atoms, 396 k-points, 151 bands, k·p interpolation between the k-points): 1.7 min on 4 vCPUs (AMD EPYC)."]}}